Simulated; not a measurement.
{"series": "N₂ through openings in monolayer h-BN", "what_changes": "the opening", "about": "These values are gathered from the members' own records, and the series may have further members that aren't given here. A pair of members is compared in the methods that have both. The methods disagree on it if two put it in opposite orders, each by more than any stated margin, and it's otherwise too close to tell if one is within that margin. Signs are counted likewise. A percentage is null where the mean size is within the margin. Agreement between methods doesn't show that they're right.", "quantities": [{"quantity": "the highest saddle on the lowest way through that was found, over the free gas and the empty sheet (negative where it's no barrier to a molecule that comes from the gas), in eV", "methods_and_checks": ["Plane-wave PAW DFT in VASP 6.6.1, on a neutral, free-standing sheet. r²SCAN+rVV10 (in TaS₂ and NbS₂, rev-vdW-DF2) relaxed the minima and paths, which the learned potential PET-MAD-S 1.6 proposed, and the other functionals are single points at its structures. Energies are static, with no zero-point terms. This kind missed four of its five marks against measurements, in r²SCAN+rVV10, one of them only for want of two rates. The barriers out of bilayer silica's cage for Ar, Kr and Xe are 1% under, 11% over and 22% over those that we infer from release temperatures on Ru (Zhong et al., Adv. Funct. Mater. 29, 1806583), so their rise from Ar to Xe is 57% too steep. Ten wells on graphene are 19% deeper in all than values scaled from graphite's, and neon's twice as deep. Three wells' heights are within 4%. Of twelve measured limits on rates through perfect sheets, ten are met, and for two we have no rate. We found no measured barrier for a known vacancy, boundary or hole, so those are unchecked. The search can miss a lower path or minimum. Eight random cases were searched again, harder and from another seed: seven gave the same within 2 meV, and one a top 16% higher. In cells 1.8 times as large, three cases on graphene and h-BN had tops and wells within 7%. The other functionals are at the main one's lattice constant, so part of their spread is strain. In graphene and h-BN, RPBE gains about 0.8 eV for each Å by which the sheet's bonds lengthen in all, which can be most of a low barrier, and rev-vdW-DF2 a third of that. On the chalcogenides that turns the relaxations' noise into up to 0.01 eV, or all of helium's well. "], "members": [{"member": "a divacancy", "note": "There is no barrier to give, as no path gave a reliable top. On the quicker settings the roughly relaxed images of one rise to about +1.06 eV from the free gas, though they may have skipped a higher point, or lie over a lower way. The search met a minimum in which the gas has bonded to the sheet, 5.34 eV under the free gas in r²SCAN+rVV10, which includes any change in the sheet's own form. The barrier to that wasn't calculated."}, {"member": "a four-atom hole (one N and its three neighbours) whose 6 rim atoms are replaced by O", "note": "At the top the sheet's bonds are 0.17 Å shorter in all than when it is empty. By a fit across our cases, that alone raises RPBE+D3(0)'s value by about 0.1 eV, as the sheet isn't at its own lattice constant, so the spread here isn't that of the fully relaxed methods.", "r²SCAN+rVV10": 0.72, "HSE06+D3(BJ)": 0.85, "rev-vdW-DF2": 0.87, "RPBE+D3(0)": 1.05}, {"member": "a four-atom hole (one N and its three neighbours) whose 6 rim atoms each carry one H", "r²SCAN+rVV10": 1.34, "HSE06+D3(BJ)": 1.5, "rev-vdW-DF2": 1.36, "RPBE+D3(0)": 1.33}, {"member": "a six-atom hole (one ring) whose 6 rim atoms each carry one H", "note": "At the top the sheet's bonds are 0.43 Å longer in all than when it is empty. By a fit across our cases, that alone lowers RPBE+D3(0)'s value by about 0.3 eV, as the sheet isn't at its own lattice constant, so the spread here isn't that of the fully relaxed methods.", "r²SCAN+rVV10": 1.47, "HSE06+D3(BJ)": 1.63, "rev-vdW-DF2": 1.41, "RPBE+D3(0)": 1.26}, {"member": "a triangular nine-atom hole (six B and three N) whose 9 rim atoms each carry one H", "note": "Another proposed path gave no reliable top, and could be lower. At the top the sheet's bonds are 0.07 Å longer in all than when it is empty. By a fit across our cases, that alone lowers RPBE+D3(0)'s value by about 0.1 eV, as the sheet isn't at its own lattice constant, so the spread here isn't that of the fully relaxed methods.", "r²SCAN+rVV10": 0.044, "HSE06+D3(BJ)": 0.085, "rev-vdW-DF2": 0.066, "RPBE+D3(0)": 0.002}, {"member": "a ten-atom hole (two fused rings) whose 8 rim atoms each carry one H", "note": "At the top the sheet's bonds are 0.38 Å longer in all than when it is empty. By a fit across our cases, that alone lowers RPBE+D3(0)'s value by about 0.3 eV, as the sheet isn't at its own lattice constant, so the spread here isn't that of the fully relaxed methods.", "r²SCAN+rVV10": 0.197, "HSE06+D3(BJ)": 0.308, "rev-vdW-DF2": 0.151, "RPBE+D3(0)": -0.013}, {"member": "a 13-atom hole (the three rings about one B) whose 9 rim atoms each carry one H", "note": "In r²SCAN+rVV10 the path's images show no hump of over 0.02 eV, so no saddle was climbed."}, {"member": "a 16-atom hole (four rings, fused as in pyrene) whose 10 rim atoms each carry one H", "note": "In r²SCAN+rVV10 the path's images show no hump of over 0.02 eV, so no saddle was climbed. At the sheet's middle they still lie 0.01 eV over the relaxed well, on the quicker settings, so a gas that has settled there may meet a barrier of about that size."}, {"member": "a triangular 16-atom hole (ten B and six N) whose 12 rim atoms are replaced by O", "note": "In r²SCAN+rVV10 the path's images show no hump of over 0.02 eV, so no saddle was climbed."}], "agreement": {"margin": 0.05, "all methods": {"on_each_member's_sign": {"agree": 3, "disagree": 0, "too_close_to_tell": 2}, "on_each_pair's_order": {"agree": 8, "disagree": 1, "too_close_to_tell": 1}}, "HSE06+D3(BJ) against r²SCAN+rVV10": {"on_each_member's_sign": {"agree": 4, "disagree": 0, "too_close_to_tell": 1}, "on_each_pair's_order": {"agree": 10, "disagree": 0}, "mean_difference": 0.12, "mean_absolute_difference_as_percent_of_the_mean_size": 16.0, "mean_absolute_difference_in_changes_between_members_as_percent_of_their_mean_size": 7.2}, "rev-vdW-DF2 against r²SCAN+rVV10": {"on_each_member's_sign": {"agree": 4, "disagree": 0, "too_close_to_tell": 1}, "on_each_pair's_order": {"agree": 9, "disagree": 0, "too_close_to_tell": 1}, "mean_difference": 0.0172, "mean_absolute_difference_as_percent_of_the_mean_size": 7.9, "mean_absolute_difference_in_changes_between_members_as_percent_of_their_mean_size": 12.2}, "RPBE+D3(0) against r²SCAN+rVV10": {"on_each_member's_sign": {"agree": 3, "disagree": 0, "too_close_to_tell": 2}, "on_each_pair's_order": {"agree": 8, "disagree": 1, "too_close_to_tell": 1}, "mean_difference": -0.0284, "mean_absolute_difference_as_percent_of_the_mean_size": 21.3, "mean_absolute_difference_in_changes_between_members_as_percent_of_their_mean_size": 32.0}}}, {"quantity": "the lowest unbonded minimum that was found at the opening before any hump of the way through, from above, over the free gas and the empty sheet (negative where it binds), in eV", "methods_and_checks": ["Plane-wave PAW DFT in VASP 6.6.1, on a neutral, free-standing sheet. r²SCAN+rVV10 (in TaS₂ and NbS₂, rev-vdW-DF2) relaxed the minima and paths, which the learned potential PET-MAD-S 1.6 proposed, and the other functionals are single points at its structures. Energies are static, with no zero-point terms. This kind missed four of its five marks against measurements, in r²SCAN+rVV10, one of them only for want of two rates. The barriers out of bilayer silica's cage for Ar, Kr and Xe are 1% under, 11% over and 22% over those that we infer from release temperatures on Ru (Zhong et al., Adv. Funct. Mater. 29, 1806583), so their rise from Ar to Xe is 57% too steep. Ten wells on graphene are 19% deeper in all than values scaled from graphite's, and neon's twice as deep. Three wells' heights are within 4%. Of twelve measured limits on rates through perfect sheets, ten are met, and for two we have no rate. We found no measured barrier for a known vacancy, boundary or hole, so those are unchecked. The search can miss a lower path or minimum. Eight random cases were searched again, harder and from another seed: seven gave the same within 2 meV, and one a top 16% higher. In cells 1.8 times as large, three cases on graphene and h-BN had tops and wells within 7%. The other functionals are at the main one's lattice constant, so part of their spread is strain. In graphene and h-BN, RPBE gains about 0.8 eV for each Å by which the sheet's bonds lengthen in all, which can be most of a low barrier, and rev-vdW-DF2 a third of that. On the chalcogenides that turns the relaxations' noise into up to 0.01 eV, or all of helium's well. "], "members": [{"member": "a divacancy", "r²SCAN+rVV10": -0.118, "HSE06+D3(BJ)": -0.114, "rev-vdW-DF2": -0.112, "RPBE+D3(0)": -0.102}, {"member": "a four-atom hole (one N and its three neighbours) whose 6 rim atoms are replaced by O", "r²SCAN+rVV10": -0.149, "HSE06+D3(BJ)": -0.136, "rev-vdW-DF2": -0.14, "RPBE+D3(0)": -0.132}, {"member": "a four-atom hole (one N and its three neighbours) whose 6 rim atoms each carry one H", "r²SCAN+rVV10": -0.16, "HSE06+D3(BJ)": -0.159, "rev-vdW-DF2": -0.152, "RPBE+D3(0)": -0.158}, {"member": "a six-atom hole (one ring) whose 6 rim atoms each carry one H", "r²SCAN+rVV10": -0.107, "HSE06+D3(BJ)": -0.099, "rev-vdW-DF2": -0.099, "RPBE+D3(0)": -0.111}, {"member": "a triangular nine-atom hole (six B and three N) whose 9 rim atoms each carry one H", "r²SCAN+rVV10": -0.14, "HSE06+D3(BJ)": -0.151, "rev-vdW-DF2": -0.137, "RPBE+D3(0)": -0.162}, {"member": "a ten-atom hole (two fused rings) whose 8 rim atoms each carry one H", "r²SCAN+rVV10": -0.119, "HSE06+D3(BJ)": -0.109, "rev-vdW-DF2": -0.13, "RPBE+D3(0)": -0.166}, {"member": "a 13-atom hole (the three rings about one B) whose 9 rim atoms each carry one H", "r²SCAN+rVV10": -0.133, "HSE06+D3(BJ)": -0.132, "rev-vdW-DF2": -0.12, "RPBE+D3(0)": -0.162}, {"member": "a 16-atom hole (four rings, fused as in pyrene) whose 10 rim atoms each carry one H", "r²SCAN+rVV10": -0.12, "HSE06+D3(BJ)": -0.116, "rev-vdW-DF2": -0.135, "RPBE+D3(0)": -0.185}, {"member": "a triangular 16-atom hole (ten B and six N) whose 12 rim atoms are replaced by O", "r²SCAN+rVV10": -0.116, "HSE06+D3(BJ)": -0.115, "rev-vdW-DF2": -0.119, "RPBE+D3(0)": -0.143}], "agreement": {"margin": 0.02, "all methods": {"on_each_member's_sign": {"agree": 9, "disagree": 0}, "on_each_pair's_order": {"agree": 7, "disagree": 4, "too_close_to_tell": 25}}, "HSE06+D3(BJ) against r²SCAN+rVV10": {"on_each_member's_sign": {"agree": 9, "disagree": 0}, "on_each_pair's_order": {"agree": 15, "disagree": 0, "too_close_to_tell": 21}, "mean_difference": 0.00344, "mean_absolute_difference_as_percent_of_the_mean_size": 4.6, "mean_absolute_difference_in_changes_between_members_as_percent_of_their_mean_size": 37.9}, "rev-vdW-DF2 against r²SCAN+rVV10": {"on_each_member's_sign": {"agree": 9, "disagree": 0}, "on_each_pair's_order": {"agree": 11, "disagree": 0, "too_close_to_tell": 25}, "mean_difference": 0.002, "mean_absolute_difference_as_percent_of_the_mean_size": 6.5, "mean_absolute_difference_in_changes_between_members_as_percent_of_their_mean_size": 53.9}, "RPBE+D3(0) against r²SCAN+rVV10": {"on_each_member's_sign": {"agree": 9, "disagree": 0}, "on_each_pair's_order": {"agree": 7, "disagree": 3, "too_close_to_tell": 26}, "mean_difference": -0.0177, "mean_absolute_difference_as_percent_of_the_mean_size": 19.7, "mean_absolute_difference_in_changes_between_members_as_percent_of_their_mean_size": 163.1}}}]}